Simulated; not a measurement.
{"formula": "Tl2HfI6", "space_group": "R-3", "property": "effective masses", "method": {"name": "r²SCAN+rVV10 without spin–orbit coupling or phonons, as the bare bands' conductivity masses, averaged over each edge's carriers at 300 K", "program": "The DFT code and BoltzTraP2 26.3.1", "known_error": "Without spin–orbit coupling, masses in compounds of Tl, Pb, Bi, Po or At can be far off, and in our tests on two lead chalcogenides were about four times the measured ones or more."}, "notes": ["A carrier's mass is the harmonic mean over directions.", "The distance to the next band is the least at one k-point, among the states within 0.1 eV of the edge.", "Spin–orbit coupling on its heavy atoms can change the masses markedly.", "Coordinates of k are in the reciprocal axes of the conventional cell.", "The remaining notes are on the crystal's structure and ground state.", "The gap of a halide in r²SCAN+rVV10 is typically 25 to 35% too narrow, by our tests.", "With spin–orbit coupling a gap in r²SCAN+rVV10 is usually too narrow, so it needn't be nearer the real one than the gap without."], "caution": "The crystal's structure or ground state is in some doubt; see the notes after the results.", "values": {"electron_mass_mₑ": 1.9, "electron_masses_by_direction_mₑ": {"in the ab plane": 2.1, "along c": 1.5}, "electron_density_of_states_mass_mₑ": 4.4, "effective_density_of_conduction_states_at_300_K_per_cm3": 2.3e+20, "conduction_bottom_at": "Γ", "distance_to_the_next_conduction_band_eV": 0.0, "hole_mass_mₑ": 1.1, "hole_masses_by_direction_mₑ": {"in the ab plane": 0.89, "along c": 2.6}, "hole_density_of_states_mass_mₑ": 3.9, "effective_density_of_valence_states_at_300_K_per_cm3": 1.9e+20, "valence_top_at": "near k = (0.08, 0.19, 0.25)", "distance_to_the_next_valence_band_eV": 0.11}, "structure": {"cell": {"a": 8.043, "c": 19.25}, "sites": [["Tl", "6c", 0, 0, 0.2855], ["Hf", "3a", 0, 0, 0], ["I", "18f", 0.0837, 0.3216, 0.085]], "relaxed_in": "r²SCAN+rVV10", "starting_structure": "a calculated one, made by putting other elements into a structure from the Materials Project or the Crystallography Open Database and relaxing it with the learned potential PET-OMat"}, "ground_state": {"method": "r²SCAN+rVV10", "program": "dft", "energy_above_hull_meV_per_atom": 17, "magnetic_order": "none"}, "notes_on_the_results": {"notes": ["The remaining notes are on the crystal's structure and ground state.", "The crystal's relaxation moved far from the starting structure.", "The crystal lies 17 meV per atom above another structure of this formula, one from Alexandria in space group P2_1/c."]}, "run_times": {"this_property": ["r²SCAN+rVV10 single point with band energies, 2 runs (9 atoms, 3×3×3 k-mesh): 10 s (bands at 1 k-point) and 25 s (bands at 30 k-points) on 4 vCPUs (Intel Xeon).", "r²SCAN+rVV10 single point with band energies, 4 runs (9 atoms, 3×3×3 k-mesh): from 12 s (bands at 271 k-points) to 59 s (bands at 320 k-points) on 16 vCPUs (Intel Xeon), summing to 2.1 min.", "BoltzTraP2, band interpolation and Boltzmann transport (9 atoms, 8 bands, 493 irreducible k-points): 5 s on 4 vCPUs (AMD EPYC).", "Together these used 36 vCPU-minutes."]}}